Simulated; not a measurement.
{"formula": "Sr2TiO4", "space_group": "I4/mmm", "property": "point defect", "of": {"defect": "Nb on Ti's site"}, "method": {"name": "HSE06 supercell at one k-point, with the atoms held where r²SCAN left them after a search in PBEsol, and corrected for its size", "program": "VASP 6.6.1, with our DFT code for the band gap and the permittivities, and pydefect 0.10.1 for the correction", "known_error": "Twenty donors' levels were 0.13 eV from measured ones on average, but the eight deeper than 0.1 eV were 0.3 off and the worst 1.2."}, "notes": ["Charges from +1 to −1 were calculated, in a supercell of 63 atoms whose images lie 10.4 Å apart. There, at one mean-value k-point, away from Γ, VASP relaxed eight defect structures with PBEsol, and then, with r²SCAN, the best at each charge that the defect held. A relaxation stops, often at its first step in the second functional, once it is predicted to gain under 4 meV more in the first or 8 meV in the second, and that gain is counted. One that runs out of steps may have up to 50 meV left. The size correction (after Kumagai and Oba) uses a static permittivity of 19 to 80 by axis.", "Only the nearest neighbours are listed, so longer bonds may be left out.", "A shallow level's depth isn't the hybrid's own, since the model takes its mass and permittivity from the study in r²SCAN. In such a compound of Ti, HSE06's gap may be too wide as well as too narrow, and the levels' depths err with it.", "The remaining notes are on the crystal's structure and ground state.", "The gap in r²SCAN is typically 20 to 30% too narrow, by our tests."], "caution": "Some of these results are doubtful; see the notes after them.", "values": {"host_band_gap_eV": 3.52, "stable_charges": [1, 0], "transition_levels": [{"charges": "+1/0", "above_valence_band_eV": 3.52, "below_conduction_band_eV": 0.0, "kind": "shallow donor"}]}, "structure": {"cell": {"a": 3.889, "c": 12.584}, "sites": [["Sr", "4e", 0, 0, 0.3547], ["Ti", "2a", 0, 0, 0], ["O", "4c", 0, 0.5, 0], ["O", "4e", 0, 0, 0.1579]], "relaxed_in": "r²SCAN", "starting_structure": "a measured one from the Crystallography Open Database"}, "ground_state": {"method": "r²SCAN", "program": "our DFT code", "energy_above_hull_meV_per_atom": 0, "magnetic_order": "none"}, "notes_on_the_results": {"notes": ["VASP then ran HSE06 on two of the defect's structures and on the perfect cell, with the atoms held. Those are the states that were stable in r²SCAN or might become so, and the hybrid hasn't tested any other charge. The valence-band top is the perfect cell's highest level, moved by r²SCAN's step from its k-point to the true top, and the gap of 3.5 eV is HSE06's by our DFT code.", "As the Fermi level rises through the gap, the defect's charge goes from +1 to 0. (+1/0) is shallow: no deeper state of its electron was found, and a hydrogen-like model with a calculated band mass of 0.66 free-electron masses binds it by under 0.01 eV. No negative state was found to be stable in the gap.", "Counting from the valence-band top, the study from r²SCAN's energies, in the same gap, has (+1/0) shallow, under 0.01 eV from the conduction-band bottom by a hydrogen-like model.", "At a charge of +1, it has 6 O at 1.97 to 2.01 Å, where Ti had 6 O at 1.94 to 1.99 Å.", "Where Nb has a partly filled d or f shell, its levels are less sure, since its structures and spins are r²SCAN's, and a hybrid too can misplace such a shell. At a charge of −1 the extra electrons spread widely from each of the search's usual starting structures that settled in PBEsol, whose conduction band lies too low. So four distorted starting structures were relaxed again at a k-point where that band lies 0.34 eV higher. None gave a settled structure with those electrons localised in the gap. A DX centre isn't ruled out.", "The remaining notes are on the crystal's structure and ground state.", "Learned potentials relaxed some other structures of this formula and put them higher, and DFT didn't calculate them, so one may still be lower."]}, "run_times": {"this_property": ["Our DFT code, r²SCAN single point (7 atoms, 100 k-points): 4 s on 4 vCPUs (Intel Xeon 6975P-C).", "Our DFT code, HSE06 single point with band energies (7 atoms, 147 k-points, bands at 4 k-points): 29 s on 16 vCPUs (AMD EPYC).", "Our DFT code, r²SCAN single point with band energies (7 atoms, 243 k-points, bands at 4 k-points): 5 s on 4 vCPUs (AMD EPYC).", "Our DFT code, r²SCAN DFPT Γ-point phonons, permittivity and Born charges with their ground state (7 atoms, 147 k-points, further k-points of its own for the field's response): 22 s on 4 vCPUs (Intel Xeon 6975P-C).", "pydefect, finite-size charge corrections, 11 runs: 2 to 3 s each on 4 vCPUs (AMD EPYC), summing to 23 s.", "Its runs, timed or not, include those on the perfect crystal, and the semilocal search for the defect's structures."]}}